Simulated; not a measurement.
{"formula": "In3SbS6", "space_group": "P2_1/m", "property": "Seebeck coefficient against doping and temperature", "of": {"carriers": "holes"}, "method": {"name": "Boltzmann equation at a constant relaxation time, on HSE06's bands with spin–orbit coupling, as our own script fitted them to its levels and r²SCAN's", "program": "The DFT code and BoltzTraP2 26.3.1", "known_error": "In our only tests with gaps over 1 eV in r²SCAN, on three oxides and TiCoSb, whose gaps reach 2.2 eV, it fell short of all 14 measured coefficients, typically by a third. Our checks add no k-points between the lines that a note describes, so a value can occasionally be off by several times what they show, above all where many bands cross near an edge, as in a supercell."}, "notes": ["Each mass is that of one parabolic band with as many holes and the same conductivity or Seebeck coefficient.", "The values without an axis are for grains of all orientations side by side. In so low a symmetry the axes are the conductivity's principal ones, which are found anew at each doping and temperature.", "While one sign of carrier conducts, the coefficient depends on how the relaxation time changes with energy, and not on its length. The second set of values has scattering in proportion to the density of states, which in doped crystals missed measurements by more, nearly always falling short, and sometimes had the wrong sign.", "The highest power factor is sought among the dopings of 10¹⁷ to 10²¹ per cm³ that give the coefficient the carriers' own sign, and leave the Fermi level within 0.5 eV of the gap.", "Doping only moves the Fermi level in the static crystal's bands, which is crude at 10²¹ per cm³. Phonon drag and polarons are left out, and whether the crystal can be so doped or so heated isn't calculated.", "The remaining notes are on the crystal's structure and ground state.", "The gap in r²SCAN+rVV10 is typically 20 to 30% too narrow, by our tests."], "values": {"net_doping_per_cm3": [1e+18, 1e+19, 1e+20, 1e+21], "seebeck_coefficient_microvolt_per_K": {"300 K": [625, 427, 233, 71], "600 K": [707, 509, 312, 129], "900 K": [750, 552, 354, 163]}, "seebeck_coefficient_with_scattering_by_density_of_states_microvolt_per_K": {"300 K": [578, 379, 183, 41], "600 K": [660, 462, 266, 98], "900 K": [713, 514, 318, 137]}, "seebeck_coefficient_by_axis_microvolt_per_K": {"best conducting": {"300 K": [596, 398, 266, 88], "600 K": [732, 533, 335, 141], "900 K": [762, 563, 365, 166]}, "second": {"300 K": [660, 462, 203, 43], "600 K": [676, 478, 282, 111], "900 K": [731, 533, 336, 156]}, "third": {"300 K": [615, 417, 220, 56], "600 K": [689, 491, 294, 110], "900 K": [743, 544, 347, 164]}}, "conductivity_over_relaxation_time_1e18_per_ohm_m_s": {"300 K": [0.014, 0.14, 1.4, 11], "600 K": [0.011, 0.11, 1.1, 9.5], "900 K": [0.0097, 0.096, 0.95, 8.5]}, "conductivity_over_relaxation_time_by_axis_1e18_per_ohm_m_s": {"best conducting": {"300 K": [0.017, 0.17, 1.7, 19], "600 K": [0.018, 0.18, 1.8, 17], "900 K": [0.016, 0.16, 1.6, 15]}, "second": {"300 K": [0.017, 0.17, 1.6, 8.5], "600 K": [0.011, 0.11, 1.0, 7.4], "900 K": [0.0082, 0.082, 0.8, 6.6]}, "third": {"300 K": [0.0076, 0.076, 0.74, 4.8], "600 K": [0.0055, 0.055, 0.53, 4.0], "900 K": [0.0044, 0.044, 0.43, 3.6]}}, "fermi_level_below_the_valence_band_top_eV": {"300 K": [-0.13, -0.07, 0.0, 0.11], "600 K": [-0.31, -0.19, -0.07, 0.09], "900 K": [-0.52, -0.34, -0.15, 0.05]}, "conductivity_mass_in_electron_masses": {"300 K": [2.1, 2.1, 2.1, 2.6], "600 K": [2.5, 2.5, 2.5, 3.0], "900 K": [2.9, 2.9, 3.0, 3.3]}, "seebeck_mass_in_electron_masses": {"300 K": [2.8, 2.8, 2.7, 2.5], "600 K": [2.6, 2.6, 2.6, 2.5], "900 K": [2.4, 2.4, 2.4, 2.3]}, "highest_power_factor_over_relaxation_time_1e10_W_per_m_K2_s": {"300 K": 8.7, "600 K": 17, "900 K": 23}, "doping_at_that_power_factor_per_cm3": {"300 K": 3e+20, "600 K": 6e+20, "900 K": 8e+20}, "seebeck_coefficient_at_that_power_factor_microvolt_per_K": {"300 K": 154, "600 K": 169, "900 K": 178}, "gap_of_these_bands_eV": 2.23}, "structure": {"cell": {"a": 10.661, "b": 3.86, "c": 12.474, "beta": 116.49}, "sites": [["In", "2e", 0.0292, 0.25, 0.1329], ["In", "2e", 0.2212, 0.25, 0.7125], ["In", "2e", 0.6216, 0.25, 0.4696], ["Sb", "2e", 0.4109, 0.25, 0.0915], ["S", "2e", 0.0138, 0.25, 0.7531], ["S", "2e", 0.3505, 0.25, 0.3913], ["S", "2e", 0.475, 0.25, 0.7447], ["S", "2e", 0.6463, 0.25, 0.0896], ["S", "2e", 0.8345, 0.25, 0.4341], ["S", "2e", 0.8371, 0.25, 0.9185]], "relaxed_in": "r²SCAN+rVV10", "starting_structure": "a calculated one from the Alexandria database"}, "ground_state": {"method": "r²SCAN+rVV10", "program": "dft", "energy_above_hull_meV_per_atom": 32, "magnetic_order": "none"}, "notes_on_the_results": {"notes": ["The bands are r²SCAN's, corrected by a fit to HSE06's own levels at 36 k-points. Near the edges the fit misses a point that is left out of it by about 6 meV, on average.", "The bands have a gap of 2.23 eV, against a gap of 1.84 eV in r²SCAN with spin–orbit coupling.", "Within 0.3 eV of their top, the valence bands have maxima at Γ (one valley) and at a point near k = (0, 0.21, 0) (2 valleys, 0.10 eV lower). Here k is in the reciprocal axes of the conventional cell. Valleys with a barrier of under 15 meV between them count as one. Where two bands cross, the interpolation can make the crossing look like a valley.", "The sums count the calculated bands' states within 1.2 eV of the band edges, with BoltzTraP2's limit on the Fermi function's argument (fd._FD_XMAX) set to 60. For the second set, our script finds the mean squared velocity at each energy in bins of 0.005 meV, on up to eight randomly shifted k-meshes.", "BoltzTraP2 interpolated the bands from 2,429 k-points that symmetry leaves distinct, and misses further points near the edges by about 1 meV. The crystal's lattice planes lie up to 11.2 Å apart, so each k-point near a band edge was put on a line of 16 across the zone, at right angles to those planes. As a check, the sums were repeated with lines of half as many, and with a Fourier series that is smoother from one line to the next, each time with other random shifts. That changes the given tables of Seebeck coefficients and conductivities by 1% or less, with a coefficient's size taken as at least 86 μV/K and at most 500."]}, "run_times": {"this_property": ["r²SCAN single point (20 atoms, 18 k-points): 9 s on 4 vCPUs (AMD EPYC).", "r²SCAN single point (20 atoms, 84 k-points): 9 s on 16 vCPUs (AMD EPYC).", "r²SCAN single point with band energies, 4 runs (20 atoms, 18 k-points): from 6 s (bands at 20 k-points) to 13 s (bands at 72 k-points) on 16 vCPUs (AMD EPYC), summing to 39 s.", "r²SCAN+SOC single point with band energies, 9 runs (20 atoms, 18 k-points): from 13 s (bands at 6 k-points) to 77 s (bands at 80 k-points) on 16 vCPUs (AMD EPYC), summing to 7.0 min.", "Gaussian-process model of a hybrid's correction to the bands, 3 runs: 3 to 4 s each on 4 vCPUs (Intel Xeon), summing to 11 s.", "HSE06+SOC single point with band energies, 5 runs (20 atoms, 15 k-points, bands at 6 k-points, light settings): 51 to 80 s each on 32 vCPUs (AMD EPYC), summing to 6.0 min.", "r²SCAN+SOC single point with band energies, 26 runs (20 atoms, 18 k-points): from 56 s to 3.0 min (both of those: bands at 80 k-points) on 16 vCPUs (Intel Xeon), summing to 42 min.", "BoltzTraP2, band interpolation and Boltzmann transport, 3 runs (20 atoms, 17 bands): from 17 s (1,225 irreducible k-points) to 34 s (2,429 irreducible k-points) on 4 vCPUs (AMD EPYC), summing to 83 s.", "BoltzTraP2, band interpolation and search for valleys (20 atoms, 17 bands, 357 irreducible k-points): 3 s on 4 vCPUs (AMD EPYC).", "Together these used 17 vCPU-hours."]}}